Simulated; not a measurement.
{"formula": "MgIrIn4", "space_group": "Pmma", "property": "Mössbauer parameters", "of": {"nucleus": "193Ir"}, "method": {"name": "r²SCAN", "program": "dft", "known_error": "These runs use's own PAW data, which differ from the ground state's."}, "notes": ["Spin–orbit coupling is left out, which can move the gradients at and beside Ir and In. In our tests it moved some heavy elements' by next to nothing, and Bi's in Bi₂Se₃ by over half."], "structure": {"cell": {"a": 8.92, "b": 4.164, "c": 7.2}, "sites": [["Mg", "2e", 0.25, 0, 0.4318], ["Ir", "2e", 0.25, 0, 0.8025], ["In", "2a", 0, 0, 0], ["In", "2f", 0.25, 0.5, 0.0898], ["In", "4j", 0.0657, 0.5, 0.6826]], "relaxed_in": "r²SCAN", "starting_structure": "a guess, made by putting other elements into another crystal's structure, and relaxing or resizing it with learned potentials"}, "values": {"sites": {"Ir": {"isomer_shift_mm_per_s": -0.45, "quadrupole_splitting_mm_per_s": -0.6, "Vzz_1e21_V_per_m2": -3.66, "asymmetry": 0.66, "Vzz_axis": "along a"}}}, "ground_state": {"method": "r²SCAN", "program": "dft", "energy_above_hull_meV_per_atom": 28, "magnetic_order": "none"}, "notes_on_the_results": {"notes": ["The parameters are for atoms at rest. Velocities are for the γ ray of 73 keV. The splitting has the sign of eQVzz, for the ground level's tabulated quadrupole moment Q of +751 mb (Stone, IAEA, INDC(NDS)-0833, 2021).", "At Ir, a coarser mesh of k-points changes the quadrupole splitting by 0.11 mm/s.", "By Löwdin's projections in the DFT code, Ir's d orbitals hold 8.28 electrons, and dxy + dx²−y² − (dxz + dyz)/2 − dz² is +0.11, with z along the axis of Vzz. These counts move charge from anions to cations, so they compare only between sites with like neighbours, and to about 0.03 electron. A positive imbalance makes Vzz more positive, but uneven p orbitals, which aren't counted, often outweigh it.", "The isomer shift is against Ir metal, from the density at the nucleus by a straight line that is fitted to the measured shifts of 7 sites. So few sites make the known error itself unsure, and five of them are complex ions, which we calculated in salts of our own choice.", "The remaining notes are on the crystal's structure and ground state.", "The crystal lies 28 meV per atom above another structure of this formula, one from OQMD in space group I4/mcm."]}, "run_times": {"this_property": ["r²SCAN single point with electric field gradients (12 atoms, 660 k-points): 77 s on 4 vCPUs (Intel Xeon).", "r²SCAN single point with electric field gradients on a coarser k-mesh as a check (12 atoms, 320 k-points): 24 s on 4 vCPUs (Intel Xeon).", "r²SCAN single point (12 atoms, 320 k-points): 64 s on 4 vCPUs (Intel Xeon).", "Together these used 11 vCPU-minutes."]}}